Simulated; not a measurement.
{"formula": "CaHgPb", "space_group": "P6_3/mmc", "property": "Bader charges", "method": {"name": "r²SCAN, with Bader's analysis of the density", "program": "our DFT code", "known_error": "In our tests on over 100 crystals, our DFT code's and VASP's mean charges of an element differed by 0.01 e in the median, and by about 0.3 e at most, in perchlorates, where our DFT code's match a calculation with all the electrons."}, "notes": ["A Bader charge is not an oxidation state: in a salt it's usually smaller, and in an alloy it also counts how the atoms share the space.", "Our own script averages the atoms' charges, and gives any maximum of the density on a bond between two like atoms of a non-metal or metalloid to those atoms.", "Electrons between the atoms, as in an electride, count as an atom's unless the density has a maximum there.", "The values leave out spin–orbit coupling.", "The remaining notes are on the crystal's structure and ground state.", "A real form can lie above another if it is made at high pressure or temperature. DFT can also misrank two forms, as r²SCAN puts rutile above anatase, and hcp Co above bcc."], "caution": "The crystal's structure or ground state is in some doubt; see the notes after the results.", "values": {"mean_charges_e": {"Ca": 1.4, "Hg": -0.71, "Pb": -0.69}, "mean_basin_volumes_Å3": {"Ca": 16.2, "Hg": 32.3, "Pb": 36.9}}, "structure": {"cell": {"a": 4.974, "c": 7.978}, "sites": [["Ca", "2a", 0, 0, 0], ["Hg", "2c", "1/3", "2/3", 0.25], ["Pb", "2d", "1/3", "2/3", 0.75]], "relaxed_in": "r²SCAN", "starting_structure": "a calculated one from the Materials Project"}, "ground_state": {"method": "r²SCAN", "program": "our DFT code", "energy_above_hull_meV_per_atom": 96, "magnetic_order": "none"}, "notes_on_the_results": {"notes": ["The remaining notes are on the crystal's structure and ground state.", "The crystal lies 96 meV per atom above another structure of this formula, one built by analogy with a form of CaHgSn, in space group P6_3mc."]}, "run_times": {"this_property": ["Our DFT code, r²SCAN single point with Bader charges (6 atoms, 700 k-points): 12 s on 4 vCPUs (AMD EPYC)."]}}